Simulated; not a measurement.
{"step": "Hf(NH3)Br4* → HfBr4* + NH3*", "face": "HfN(100)", "about": "Part of a network of reactions for the thermal atomic layer deposition of HfN on itself. The slab was cut from the crystal at rev-vdW-DF2's lattice (a = 4.529 Å), and is 6.9 Å thick, with its lowest 50% of atoms held and Hf and N outermost. In rev-vdW-DF2 it had the lowest surface energy of 6 endings with the film's own formula, of 6 low-index faces that aren't polar, each in its smallest cell. In rev-vdW-DF2's tests of this slab with Cl, CO and an adatom, a finer k-mesh than the energies' moved an energy of adsorption by up to 0.02 eV (1.1%), a wider cell (where the site was the same) by 0.01 eV (0.6%), and more held layers by 0.07 eV (3.0%), where the percentages are of those energies' mean size. Its low work function can bring the program's warning of density in the vacuum, but 7.5 Å more vacuum moved the energies of NH₃, NH₂ and Br by at most 0.001 eV (0.1% of their binding). Vibrations are taken on a rigid slab, so by the reduced mass the stretch of a bond to one of its N, other than H's, can be a quarter or more too low.", "method": "Plane-wave PAW DFT in our DFT code. rev-vdW-DF2 made the structures and vibrations, from starts that learned potentials proposed, and r²SCAN+rVV10, optB88-vdW and RPBE are single points on those structures. optB88-vdW is close kin to rev-vdW-DF2, so their agreement shows little, and RPBE has no dispersion, so it binds large fragments too weakly. A star marks what is adsorbed. Each fragment is alone in its cell on a clean face, where a film that grows is crowded and rough. Energies are electronic, with no zero-point energy unless they say so. The slab is Hf40N40, with its lowest 40 atoms held, in a cell of 1.03 nm² by 30 Å, with a dipole correction. Its k-mesh is 2×2 shifted for structures and 3×3 for energies, which are extrapolated from a Gaussian smearing of 0.2 eV. Each energy had a search for lower electronic states. rev-vdW-DF2's also tested for a magnet, and the other methods have spin only where it found one. Wavenumbers are with the slab held still, so by the reduced mass the stretch of a bond to one of its atoms is too low, by up to about half where that atom is much the lighter. Reactants and products are each at their lowest found, and apart, from runs that aren't among those timed here. For a metal complex that any cycle doses, a whole silane, H2, O2, O3 and N2O, that is only among the forms in which it lands from the gas. Atoms count as bonded within 1.22 times the sum of their covalent radii plus 0.1 Å, and hollows of different stacking aren't told apart.", "search": "The learned potential PET-MAD began 18 scans and 40 guesses with the bonds half made, and refined the lowest, which it also tried at 24 other places. Another learned potential climbed from 32 copies of the lowest tops. DFT tried 4 of the lowest paths, and a lower one may exist. Moves between sites and conformers are taken to be faster than the step. One calculator jumped between all these structures, which is the likely cause of any warning on its trajectory's energy.", "known_errors": ["Against 15 barriers of small molecules on Ru, Rh, Ir and NiAl, derived from measurements (three are those of functionals that match molecular beams, one of them RPBE), the mean absolute error was 0.41 eV (46% of the mean size) in rev-vdW-DF2, 0.50 (55%) in r²SCAN+rVV10, 0.35 (39%) in optB88-vdW and 0.16 (18%) in RPBE. On average rev-vdW-DF2 put the 7 from the gas 0.56 eV (77%) too low, the 5 splittings on the surface 0.29 eV (31%) too low and the 3 recombinations 0.28 eV (22%) too high. In rev-vdW-DF2, 29 differences between them of over 0.2 eV (0.87 on average) were 58% off, and 86% had the right sign. So rev-vdW-DF2 missed our pass mark (0.2 eV and 25%, with differences under 50% off and 85% right in sign). RPBE met it. Trends between faces are barely tested. No measured case had a halogen, a precursor or a large ligand, or was on Mo or a silicide.", "In all 26 whole reactions that were checked against tabulated enthalpies (of metal halides, carbonyls and RuO₄), all four methods put the way from the gaseous precursor to the film too far uphill, by a mean 1.6 to 1.9 eV a molecule (47% to 57% of the mean size). Their spread doesn't show this error, and how it's shared among the steps is unknown.", "A random 162 steps were searched again on PET-MAD alone, about three times as hard and from another seed. In rev-vdW-DF2 its top was over 0.1 eV lower (about 14% of a typical barrier) in 24, and that much higher in 11. Only 10 of the lower ones were converged saddles that lead to the products, and those were at most 0.5 eV lower.", "As a test of the program alone, VASP made r²SCAN+rVV10 single points on the same structures for 1099 steps of smaller fragments without spin. Its barriers differed from our DFT code's by a mean 0.004 eV (0.6% of their mean size), and by at most 0.03."], "outcome": "In DFT a rough band between a minimum of the reactants and one of the products showed no saddle above both, so the top is the highest minimum on it.", "top_above_the_reactants_eV": {"rev-vdW-DF2": 1.03, "r²SCAN+rVV10": 1.15, "optB88-vdW": 1.04, "RPBE": 0.74, "range": "0.41 eV, 41% of their mean size (0.12 eV without RPBE)"}, "reaction_energy_eV": {"rev-vdW-DF2": 0.04, "r²SCAN+rVV10": 0.06, "optB88-vdW": 0.04, "RPBE": 0.12, "range": "0.08 eV, of values near zero (0.02 eV without RPBE)", "signs": "agree"}, "rates": {"about": "By transition-state theory, at kT/h over the highest in free energy of the top and the two sides, with no tunnelling, diffusion or count of equivalent paths. Where two fragments meet, a constant is per site, and is to be multiplied by both coverages. The adsorbate's atoms vibrate harmonically on a rigid slab, with imaginary modes and those under 50 cm⁻¹ raised to that, which understates the entropy of what is loosely bound.", "°C": [200, 300, 400], "forward": {"rev-vdW-DF2_zero_point_change_to_the_top_eV": -0.09, "rev-vdW-DF2_prefactor_over_the_top_at_300_°C_per_s": "1.1e+16", "log10_rate_constant_per_s": {"rev-vdW-DF2": [5.8, 7.8, 9.2], "r²SCAN+rVV10": [4.5, 6.7, 8.3], "optB88-vdW": [5.7, 7.7, 9.1], "RPBE": [8.9, 10.3, 11.3], "range": [4.4, 3.6, 3.0], "range_without_RPBE": [1.3, 1.1, 0.9]}}, "backward": {"rev-vdW-DF2_zero_point_change_to_the_top_eV": -0.07, "rev-vdW-DF2_prefactor_over_the_top_at_300_°C_per_s": "7.3e+15", "log10_rate_constant_per_s": {"rev-vdW-DF2": [5.8, 7.7, 9.1], "r²SCAN+rVV10": [4.8, 6.9, 8.4], "optB88-vdW": [5.8, 7.7, 9.1], "RPBE": [9.8, 11.0, 11.9], "range": [5.0, 4.1, 3.5], "range_without_RPBE": [1.0, 0.8, 0.7]}}}, "in_rev-vdW-DF2": {"apart": {"Hf(NH3)Br4*": "Hf to 4 Hf and 1 N; Br to 1 Hf (×4)", "HfBr4*": "Hf to 4 Hf and 1 N; Br to 1 Hf (×4)", "NH3*": "N to 1 Hf"}, "along_the_path": {"before": {"eV_against_the_top_on_the_structures_mesh": -1.02, "parting_Hf1–N6_Å": 2.41, "bonded": "Hf to 4 Hf and 1 N; Br to 1 Hf (×4)"}, "top": {"eV_against_the_top_on_the_structures_mesh": 0.0, "parting_Hf1–N6_Å": 5.37, "bonded": "Hf to 4 Hf and 1 N; Br to 1 Hf (×4)"}, "after": {"eV_against_the_top_on_the_structures_mesh": 0.0, "parting_Hf1–N6_Å": 5.37, "bonded": "Hf to 4 Hf and 1 N; Br to 1 Hf (×4)"}}, "at_the_top": {"bonds_to_the_slab_Å": {"Hf1–N(s)": [2.14], "Hf1–Hf(s)": [3.18, 3.18, 3.19, 3.19], "Br2–Hf(s)": [2.77], "Br3–Hf(s)": [2.76], "Br4–Hf(s)": [2.76], "Br5–Hf(s)": [2.75]}, "own_bonds_Å": {"Hf1–Br2": 2.67, "Hf1–Br3": 2.65, "Hf1–Br4": 2.66, "Hf1–Br5": 2.65, "N6–H7": 1.02, "N6–H8": 1.02, "N6–H9": 1.02}, "bader_charge_e": -0.89, "bader_charges_e": {"Hf1": 1.71, "Br2": -0.66, "Br3": -0.64, "Br4": -0.65, "Br5": -0.64, "N6": -0.99, "H7": 0.33, "H8": 0.33, "H9": 0.33}, "work_function_eV": {"clean": 2.87, "with_it": 3.5}, "d_band_centre_of_the_bonded_atoms_when_clean_eV": 1.45, "largest_move_of_a_slab_atom_Å": 0.15, "wavenumbers_cm-1": "119i 74i 28i 34 43 45 46 49 51 84 84 89 107 118 118 122 145 161 190 192 193 1026 1616 1617 3353 3470 3476", "structure_Å": "Hf1 0.00 0.00 2.18; Br2 2.33 -1.16 2.73; Br3 -1.16 -2.32 2.72; Br4 1.18 2.32 2.73; Br5 -2.32 1.16 2.71; N6 -4.42 -1.00 5.07; H7 -4.91 -1.15 4.19; H8 -4.46 -1.89 5.58; H9 -4.99 -0.34 5.60; Hf(s) 1.04 2.06 -0.02; Hf(s) 2.07 -1.03 -0.02; Hf(s) -2.05 1.03 -0.02; Hf(s) -1.02 -2.05 -0.02; N(s) 0.01 0.01 0.04"}}, "notes": ["Another path has a saddle in rev-vdW-DF2, at +0.39 eV from this top."], "doubts": ["Some of these results are doubtful; see the notes after them."], "notes_on_the_results": {"doubts": ["The top has an imaginary mode, of 119i cm⁻¹, so a lower structure may lie near."]}, "run_times": ["a search for a fragment's poses with the learned potential PET-MAD (89 atoms): 428 s on 16 vCPUs (AMD EPYC).", "a search for a step's saddles with the learned potential PET-MAD (89 atoms): 1,326 s on 16 vCPUs (AMD EPYC).", "rev-vdW-DF2 search for a saddle and its ends in our DFT code, with the learned potential PET-MAD choosing the steps, 2 runs (89 atoms): 520 to 3,162 s each on 16 vCPUs (AMD EPYC).", "rev-vdW-DF2 relaxation of a slab in our DFT code (80 atoms): 41 s on 16 vCPUs (AMD EPYC).", "rev-vdW-DF2 single point on a slab in our DFT code, with a search for lower electronic states, 3 runs (80 to 89 atoms): 124 to 738 s each on 16 vCPUs (AMD EPYC, Intel Xeon).", "r²SCAN+rVV10 single point on a slab in our DFT code, with a search for lower electronic states, 2 runs (80 to 89 atoms): 204 to 332 s each on 16 vCPUs (AMD EPYC, Intel Xeon).", "optB88-vdW single point on a slab in our DFT code, with a search for lower electronic states, 2 runs (80 to 89 atoms): 70 to 94 s each on 16 vCPUs (AMD EPYC).", "RPBE single point on a slab in our DFT code, with a search for lower electronic states, 2 runs (80 to 89 atoms): 63 to 97 s each on 16 vCPUs (AMD EPYC).", "searches for saddles and their ends with a learned potential, and not DFT (89 atoms): 47 s on one shared H100.", "rev-vdW-DF2 force constants of an adsorbate by finite differences in our DFT code, 2 runs (89 atoms): 1,075 to 3,397 s each on 16 vCPUs (Intel Xeon)."]}